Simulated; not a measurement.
{"formula": "BaY2CuO5", "space_group": "Pnma", "property": "the electronic and static permittivities, Born charges and optical vibrations at Γ", "method": {"name": "the dielectric response, starting from the crystal as relaxed in HSE06+D3", "program": "our DFT code", "run_in": "HSE06", "as_run": ["Our DFT code calculated the response to a field by perturbation theory in HSE06, for the relaxed crystal, in its magnetic order and averaged over that order's domains."], "by_quantity": ["birefringence: HSE06, of the electrons alone, at long wavelengths; in size", "refractive index: HSE06, of the electrons alone, at long wavelengths"], "in_general": "Perturbation theory gives the electronic permittivity and, except in most magnets, the Born charges. Where it can't take the ground state's functional, another stands in. Harmonic vibrations give the ions' part. Against measurements, r²SCAN's electronic permittivity was typically 5% off (HSE06's 2%), at worst 31% high or 66% low, and the top frequency 3%. Across 120 crystals, r²SCAN's static permittivity was typically 4% off below 20, and 21% above. Our DFT code gives the electrons' response and force constants. A repeat uses VASP. Our own scripts take slopes where runs give only forces or Berry phases, impose symmetry and sum rules, find the modes, and apply Gonze and Lee's formulas."}, "values": {"electronic_permittivity": 4.21, "static_permittivity": null, "refractive_index": 2.052, "birefringence": 0.055, "lowest_optical_vibration_at_Γ_in_cm⁻¹": null, "highest_vibration_at_Γ_without_the_longitudinal_shift_in_cm⁻¹": null, "highest_vibration_at_Γ_with_the_longitudinal_shift_in_cm⁻¹": null}, "structure": {"cell": {"a": 12.027, "b": 5.598, "c": 7.053}, "sites": [["Ba", "4c", 0.0951, 0.25, 0.0702], ["Y", "4c", 0.2115, 0.25, 0.6168], ["Y", "4c", 0.426, 0.25, 0.8965], ["Cu", "4c", 0.34, 0.25, 0.2866], ["O", "4c", 0.4002, 0.25, 0.5802], ["O", "8d", 0.067, 0.5072, 0.6663], ["O", "8d", 0.2273, 0.0044, 0.3564]], "relaxed_in": "HSE06+D3", "starting_structure": "a measured one from the Crystallography Open Database"}, "notes_on_the_results": {"notes": ["Our DFT code calculated the response to a field by perturbation theory in HSE06, for the relaxed crystal, in its magnetic order and averaged over that order's domains.", "Electronic permittivity ε∞, with the ions held: 4.30 along a, 4.26 along b and 4.08 along c, with a mean of 4.21. Well below the gap and above the vibrations, the mean gives a refractive index of 2.052, and the birefringence is 0.055.", "Born charges in e, as means over directions, with their range over an element's sites: Ba +2.80, Y +3.67 to +3.93, Cu +1.75, O −2.59 to −2.37.", "The run for the vibrations at Γ was stopped at our time limit, so neither they nor the static permittivity are given."]}, "run_times": {"this_calculation": ["Our DFT code, HSE06+D3 DFPT Γ-point phonons with their ground state, unfinished (72 atoms, 4 k-points, spin-polarised): 15 h on 32 vCPUs (Intel Xeon).", "Our DFT code, HSE06 single point (72 atoms, 8 k-points, spin-polarised): 6.4 min on 16 vCPUs (Intel Xeon).", "Our DFT code, HSE06 DFPT permittivity and Born charges with their ground state (72 atoms, 8 k-points, spin-polarised): 8.6 h on 32 vCPUs (AMD EPYC).", "Together these used 758 vCPU-hours."]}}